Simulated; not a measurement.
{"formula": "H3PO4", "space_group": "P2_1/c", "property": "a calculation that gave no result", "of": "relaxed structure and ground state", "method": {"name": "AM05", "program": "VASP 6.6.1", "in_general": "The crystal is relaxed with density functional theory in VASP, a plane-wave PAW code, using AM05, a GGA functional, with spin. DFT starts from a learned potential's guess (PET-MAD or PET-OMat) where that lies near the starting structure, and from the starting structure too where the guess goes far. A few collinear magnetic orders are tried wherever a moment survives, and the relaxation keeps the starting symmetry unless such an order lowers it. All this is at 0 K, for perfectly ordered crystals, without zero-point energy, spin–orbit coupling, a Hubbard U or long-range dispersion forces. VASP gives the energies, forces and stresses, and our own optimiser moves the atoms and the cell, with the stress corrected for the finite cutoff."}, "notes": ["Its times may leave out other runs that it had begun."], "structure": {"relaxed_in": null, "starting_structure": "a calculated one from the Materials Project", "before_relaxation": {"space_group": "P2_1/c", "cell": {"a": 5.748, "b": 4.732, "c": 11.495, "beta": 95.8}, "sites": [["H", "4e", 0.0158, 0.1349, 0.3232], ["H", "4e", 0.2243, 0.0757, 0.9522], ["H", "4e", 0.3652, 0.0075, 0.6711], ["P", "4e", 0.2914, 0.6886, 0.8609], ["O", "4e", 0.1715, 0.1027, 0.3732], ["O", "4e", 0.2171, 0.6781, 0.2443], ["O", "4e", 0.2274, 0.6299, 0.4655], ["O", "4e", 0.4427, 0.1413, 0.618]]}}, "notes_on_the_results": {"notes": ["The electrons did not reach self-consistency."]}, "run_times": {"this_calculation": ["The learned potential PET-MAD, first guess at the structure, which DFT may not use (32 atoms): 15 s on 4 vCPUs (Intel Xeon).", "VASP, AM05 single point (32 atoms, 18 k-points, spin-polarised, light settings): 8.0 min on 32 vCPUs (Intel Xeon).", "The learned potential PET-OMat, finite-difference Hessian to precondition DFT's relaxation, 2 runs (32 atoms): 11 to 13 s each on 4 vCPUs (Intel Xeon).", "VASP, AM05 relaxation (32 atoms, 18 k-points, 23 steps): 65 min on 32 vCPUs (Intel Xeon).", "VASP, AM05 relaxation, with its SCF unconverged, 2 runs (32 atoms, 12 k-points): 19 to 44 min each on 32 vCPUs.", "VASP, check of an input that wasn't run, unfinished: 1 s on 32 vCPUs (AMD EPYC).", "Together these used 73 vCPU-hours."]}}